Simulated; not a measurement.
{"formula": "Bi3W2SbO12", "space_group": "P1", "property": "elastic stiffness", "method": {"name": "r²SCAN, from the stresses under strains of about 1% with the atoms relaxed, at 0 K", "program": "dft", "known_error": "In our tests of r²SCAN on semiconductors and insulators without moments, the bulk modulus was typically 6% from the measured one (167 crystals), and the shear modulus 4%, mostly too high (57)."}, "notes": ["The constants are the independent ones, in Voigt's notation, with x along a and y in the plane of a and b.", "The first three moduli are a polycrystal's, as Hill's means of Reuss's and Voigt's bounds, and they give the sound speeds and the Debye temperature. The hydrostatic bulk modulus is a single crystal's, in the limit of zero pressure. The minimum conductivity is Cahill's estimate of what vibrations alone would carry in the same solid fully disordered, at high temperature, and isn't the crystal's.", "An elastically stable crystal can still have unstable vibrations.", "The values leave out spin–orbit coupling."], "values": {"bulk_modulus_GPa": 55.1, "shear_modulus_GPa": 44.4, "young_modulus_GPa": 105, "poisson_ratio": 0.18, "elastically_stable": true, "elastic_constants_GPa": {"C11": 144, "C12": 0.8, "C13": 53.2, "C22": 109, "C23": 26.5, "C33": 90.4, "C44": 50.6, "C55": 68.5, "C66": 37.6, "C14": -10.2, "C15": -2.4, "C16": 1.6, "C24": -5.4, "C25": 1.8, "C26": -1.8, "C34": 10.6, "C35": 4.3, "C36": 1.5, "C45": -0.5, "C46": -2.5, "C56": -2.6}, "density_g_per_cm3": 8.69, "hydrostatic_bulk_modulus_GPa": 54.2, "bulk_modulus_bounds_GPa": [54.2, 56.0], "shear_modulus_bounds_GPa": [40.0, 48.9], "universal_anisotropy_index": 1.1, "bulk_over_shear_modulus": 1.24, "young_moduli_along_x_y_z_GPa": [104, 96.5, 59.0], "linear_compressibilities_along_x_y_z_per_TPa": [4.72, 7.73, 5.97], "longitudinal_sound_speed_km_per_s": 3.63, "transverse_sound_speed_km_per_s": 2.26, "mean_sound_speed_km_per_s": 2.49, "debye_temperature_K": 309, "minimum_lattice_thermal_conductivity_W_per_m_K": 0.78}, "structure": {"cell": {"a": 5.466, "b": 5.514, "c": 8.752, "alpha": 108.64, "beta": 89.99, "gamma": 90.58}, "sites": [["Bi", "1a", 0, 0, 0], ["Bi", "1a", 0.0536, 0.3608, 0.6887], ["Bi", "1a", 0.5027, 0.8547, 0.6869], ["W", "1a", 0.0215, 0.7261, 0.3414], ["W", "1a", 0.5266, 0.2282, 0.34], ["Sb", "1a", 0.5604, 0.4882, 0.9894], ["O", "1a", 0.1015, 0.9047, 0.556], ["O", "1a", 0.2456, 0.7313, 0.8326], ["O", "1a", 0.2402, 0.4771, 0.3058], ["O", "1a", 0.2977, 0.9818, 0.3031], ["O", "1a", 0.3091, 0.2354, 0.839], ["O", "1a", 0.4478, 0.402, 0.5556], ["O", "1a", 0.5907, 0.2005, 0.1239], ["O", "1a", 0.7489, 0.7153, 0.8455], ["O", "1a", 0.789, 0.0612, 0.3757], ["O", "1a", 0.753, 0.5637, 0.3808], ["O", "1a", 0.7968, 0.2287, 0.8515], ["O", "1a", 0.9534, 0.6885, 0.1253]], "relaxed_in": "r²SCAN", "starting_structure": "a calculated one from the Materials Project"}, "ground_state": {"method": "r²SCAN", "program": "dft", "energy_above_hull_meV_per_atom": 8, "magnetic_order": "none"}, "notes_on_the_results": {"notes": ["The remaining notes are on the crystal's structure and ground state.", "Without spin–orbit coupling, a wide gap in r²SCAN of an oxide of Bi is typically within about 10% of the measured edge of absorption."]}, "run_times": {"this_property": ["r²SCAN relaxation in a fixed cell for the elastic constants, 13 runs (18 atoms, 72 k-points): from 29 s (5 steps) to 60 s (9 steps) on 16 vCPUs (AMD EPYC), summing to 11 min."]}}